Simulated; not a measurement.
{"formula": "LaMg2AuGa", "space_group": "I4mm", "property": "surface energy and work function", "of": {"face": "(1 0 1)", "terminations": ["La, with Mg at 1.00 Å beneath it as cut", "Mg, with Ga at 0.60 Å beneath it as cut"]}, "method": {"name": "r²SCAN on a slab", "program": "dft", "known_error": "In our r²SCAN tests, work functions were 0.2 eV too low on average and up to 0.7 (37 faces of 16 crystals), and five elements' mean surface energies within 21% of measurement; compounds' are untested."}, "notes": ["The surface stress is rough: in our test on one face of a metal, it went from 0.8 to 1.9 N/m with the mesh and the thickness.", "The cut breaks 14.4 La–Mg (3.60 to 3.76 Å), 7.2 La–Au (3.44 Å), 7.2 La–Ga (3.33 Å), 7.2 Mg–Mg (3.13 Å), 3.6 Mg–Au (2.74 Å) and 3.6 Mg–Ga (2.80 Å) bonds per nm², for the two new faces together.", "The slab's two sides differ, so its energy and stress are their means, and any pair of numbers is in the order of the terminations.", "The slab is bare and stoichiometric. A learned potential (PET-OMat) chose its cut and starting positions, from which r²SCAN relaxed it, with its middle held. A reconstruction may have been missed, and no other thickness was tried.", "The values leave out spin–orbit coupling."], "structure": {"cell": {"a": 4.424, "c": 11.771}, "sites": [["La", "2a", 0, 0, 0], ["Mg", "4b", 0, 0.5, 0.2414], ["Au", "2a", 0, 0, 0.3788], ["Ga", "2a", 0, 0, 0.5961]], "relaxed_in": "r²SCAN", "starting_structure": "a calculated one from the Open Quantum Materials Database", "slab": {"atoms": 20, "thickness_A": 16.6, "surface_cell": {"a": 4.42, "b": 6.67, "gamma": 109.4}}}, "values": {"mean_surface_energy_J_per_m2": 1.13, "work_function_eV": [2.58, 3.54], "mean_tensile_surface_stress_averaged_over_directions_N_per_m": -0.3, "outer_atoms_move_out_from_slab_middle_A": [{"La": -0.4}, {"Mg": -0.19}]}, "ground_state": {"method": "r²SCAN", "program": "dft", "energy_above_hull_meV_per_atom": 35, "magnetic_order": "none"}, "notes_on_the_results": {"notes": ["Another cut of this face gives 1.09 J/m², as the mean of its two sides."]}, "run_times": {"this_property": ["The learned potential PET-OMat, first guess at the structure, which DFT may not use (5 atoms): 12 s on 4 vCPUs (AMD EPYC).", "The learned potential PET-OMat, screening and relaxations of candidate slabs, 3 runs (at most 112 atoms): from 25 s (1 face) to 2.6 min (12 faces) on 16 vCPUs, summing to 3.6 min.", "r²SCAN relaxation in a fixed cell, 5 runs (cell with vacuum): from 31 s (15 atoms, 81 k-points, 4 steps) to 1.9 min (30 atoms, 45 k-points, 4 steps) on 16 vCPUs, summing to 5.2 min.", "r²SCAN single point, 6 runs: from 18 s (15 atoms, 169 k-points, cell with vacuum) to 2.2 min (30 atoms, 91 k-points, cell with vacuum) on 16 vCPUs, summing to 7.0 min.", "r²SCAN single point, 3 runs (5 atoms): from 2.0 min (2,028 k-points) to 3.8 min (1,944 k-points) on 4 vCPUs (Intel Xeon), summing to 8.3 min.", "Together these used 4.8 vCPU-hours.", "These runs were for 5 cuts of its faces together."]}}